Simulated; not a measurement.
{"formula": "CeNbO4", "space_group": "C2/c", "property": "infrared spectrum", "method": {"name": "r²SCAN+U (U = 1 eV on Ce), from the harmonic vibrations at Γ and the Born charges, with those charges from Berry phases, and with the electronic permittivity in HSE06", "program": "dft", "known_error": "In our tests of r²SCAN on 200 measured infrared and Raman lines of 41 crystals, half of the frequencies were within 1.6% and nine in ten within 7%, soft ones worst, but no intensity was compared with a measurement; none of those tests was on a magnet."}, "notes": ["In our tests HSE06's electronic permittivity was 5% below the measured one in MnO, and 7 to 25% below PBEsol+U's in four oxides.", "By symmetry, the optical modes are 8Ag + 10Bg, seen in Raman spectra alone; and 7Au + 8Bu, seen in infrared spectra alone.", "Only a few kinds of bond are examined in naming a mode's motion, so it may also stretch others.", "The lines are at their harmonic, transverse frequencies. Stability away from Γ wasn't calculated. Intensities are areas, averaged over directions and for a mole of the formula as it's written. A relative one has the largest as 100, and is null where symmetry forbids the line. Brackets give the direction of the field that is absorbed. Only the main shares of the kinetic energy are given.", "The remaining notes are on the crystal's structure and ground state.", "In our tests on UO₂, CeO₂ and CeF₃, the gap in r²SCAN+U was about 1 to 3 eV too narrow (against the measured gaps in Chen and Kaltsoyannis, J. Phys. Chem. C 126, 11426, 2022; Lukens et al., Chemical Science, 2023; and Itoh et al., Journal of Luminescence, 2009).", "r²SCAN+U can choose the wrong magnetic order, or give one to a crystal that really has none."], "caution": "Some of these results are doubtful; see the notes after them.", "values": {"infrared_active_lines": 15, "strongest_line_cm-1": 576, "its_intensity_km_per_mol": 1813, "total_intensity_km_per_mol": 7270, "highest_polar_longitudinal_frequency_cm-1": 843, "lines": [{"frequency_cm-1": 100, "symmetry": "Bu (⊥ b)", "relative_intensity": 34, "raman_active": false, "kinetic_energy": "O 80%", "motion": "bends NbO₄ groups"}, {"frequency_cm-1": 105, "symmetry": "Bg", "relative_intensity": null, "raman_active": true, "kinetic_energy": "Ce 65%, Nb 28%"}, {"frequency_cm-1": 108, "symmetry": "Ag", "relative_intensity": null, "raman_active": true, "kinetic_energy": "Nb 53%, Ce 25%, O 22%"}, {"frequency_cm-1": 115, "symmetry": "Bg", "relative_intensity": null, "raman_active": true, "kinetic_energy": "Ce 86%"}, {"frequency_cm-1": 150, "symmetry": "Au (∥ b)", "relative_intensity": 5, "raman_active": false, "kinetic_energy": "Ce 49%, Nb 40%"}, {"frequency_cm-1": 158, "symmetry": "Bu (⊥ b)", "relative_intensity": 14, "raman_active": false, "kinetic_energy": "Ce 41%, O 34%, Nb 25%"}, {"frequency_cm-1": 167, "symmetry": "Bu (⊥ b)", "relative_intensity": 7, "raman_active": false, "kinetic_energy": "O 71%, Ce 16%"}, {"frequency_cm-1": 167, "symmetry": "Bg", "relative_intensity": null, "raman_active": true, "kinetic_energy": "Ce 41%, Nb 37%, O 22%"}, {"frequency_cm-1": 173, "symmetry": "Ag", "relative_intensity": null, "raman_active": true, "kinetic_energy": "Ce 72%, O 18%"}, {"frequency_cm-1": 192, "symmetry": "Bu (⊥ b)", "relative_intensity": 14, "raman_active": false, "kinetic_energy": "Ce 37%, O 36%, Nb 27%"}, {"frequency_cm-1": 201, "symmetry": "Bg", "relative_intensity": null, "raman_active": true, "kinetic_energy": "Nb 54%, O 43%", "motion": "shifts NbO₄ groups"}, {"frequency_cm-1": 219, "symmetry": "Au (∥ b)", "relative_intensity": 19, "raman_active": false, "kinetic_energy": "O 92%", "motion": "bends NbO₄ groups"}, {"frequency_cm-1": 223, "symmetry": "Ag", "relative_intensity": null, "raman_active": true, "kinetic_energy": "O 93%", "motion": "turns NbO₄ groups"}, {"frequency_cm-1": 257, "symmetry": "Au (∥ b)", "relative_intensity": 0, "raman_active": false, "kinetic_energy": "O 98%", "motion": "turns NbO₄ groups"}, {"frequency_cm-1": 280, "symmetry": "Bg", "relative_intensity": null, "raman_active": true, "kinetic_energy": "O 91%", "motion": "turns NbO₄ groups"}, {"frequency_cm-1": 305, "symmetry": "Bu (⊥ b)", "relative_intensity": 16, "raman_active": false, "kinetic_energy": "O 94%", "motion": "turns NbO₄ groups"}, {"frequency_cm-1": 316, "symmetry": "Ag", "relative_intensity": null, "raman_active": true, "kinetic_energy": "O 98%", "motion": "bends NbO₄ groups"}, {"frequency_cm-1": 322, "symmetry": "Ag", "relative_intensity": null, "raman_active": true, "kinetic_energy": "O 91%", "motion": "bends NbO₄ groups"}, {"frequency_cm-1": 338, "symmetry": "Bg", "relative_intensity": null, "raman_active": true, "kinetic_energy": "O 72%, Nb 27%", "motion": "turns NbO₄ groups"}, {"frequency_cm-1": 341, "symmetry": "Bu (⊥ b)", "relative_intensity": 21, "raman_active": false, "kinetic_energy": "O 87%", "motion": "stretches Ce–O"}, {"frequency_cm-1": 391, "symmetry": "Bg", "relative_intensity": null, "raman_active": true, "kinetic_energy": "O 96%", "motion": "bends NbO₄ groups"}, {"frequency_cm-1": 396, "symmetry": "Bg", "relative_intensity": null, "raman_active": true, "kinetic_energy": "O 99%", "motion": "bends NbO₄ groups"}, {"frequency_cm-1": 416, "symmetry": "Au (∥ b)", "relative_intensity": 20, "raman_active": false, "kinetic_energy": "O 92%", "motion": "bends NbO₄ groups"}, {"frequency_cm-1": 420, "symmetry": "Ag", "relative_intensity": null, "raman_active": true, "kinetic_energy": "O 98%", "motion": "bends NbO₄ groups"}, {"frequency_cm-1": 498, "symmetry": "Au (∥ b)", "relative_intensity": 2, "raman_active": false, "kinetic_energy": "O 99%", "motion": "bends NbO₄ groups"}, {"frequency_cm-1": 576, "symmetry": "Bu (⊥ b)", "relative_intensity": 100, "raman_active": false, "kinetic_energy": "O 73%, Nb 27%", "motion": "stretches Nb–O antisymmetrically"}, {"frequency_cm-1": 618, "symmetry": "Au (∥ b)", "relative_intensity": 55, "raman_active": false, "kinetic_energy": "O 87%", "motion": "stretches Nb–O antisymmetrically"}, {"frequency_cm-1": 620, "symmetry": "Bg", "relative_intensity": null, "raman_active": true, "kinetic_energy": "O 86%", "motion": "stretches Nb–O antisymmetrically"}, {"frequency_cm-1": 640, "symmetry": "Bu (⊥ b)", "relative_intensity": 89, "raman_active": false, "kinetic_energy": "O 80%, Nb 19%", "motion": "stretches Nb–O antisymmetrically"}, {"frequency_cm-1": 659, "symmetry": "Ag", "relative_intensity": null, "raman_active": true, "kinetic_energy": "O 83%, Nb 17%", "motion": "stretches Nb–O antisymmetrically"}, {"frequency_cm-1": 662, "symmetry": "Bg", "relative_intensity": null, "raman_active": true, "kinetic_energy": "O 82%, Nb 18%", "motion": "stretches Nb–O antisymmetrically"}, {"frequency_cm-1": 785, "symmetry": "Au (∥ b)", "relative_intensity": 5, "raman_active": false, "kinetic_energy": "O 99%", "motion": "stretches Nb–O symmetrically"}, {"frequency_cm-1": 798, "symmetry": "Ag", "relative_intensity": null, "raman_active": true, "kinetic_energy": "O 96%", "motion": "stretches Nb–O"}]}, "structure": {"cell": {"a": 7.322, "b": 11.452, "c": 5.206, "beta": 131.24}, "sites": [["Ce", "4e", 0, 0.1292, 0.25], ["Nb", "4e", 0, 0.6055, 0.25], ["O", "8f", 0.1519, 0.2946, 0.6617], ["O", "8f", 0.2388, 0.4666, 0.1856]], "relaxed_in": "r²SCAN+U (U = 1 eV on Ce)", "starting_structure": "a measured one from the Crystallography Open Database"}, "ground_state": {"method": "r²SCAN+U", "program": "dft", "energy_above_hull_meV_per_atom": 0, "magnetic_order": "ferromagnetic", "kind_of_order_is_decided_in_this_method": false}, "notes_on_the_results": {"notes": ["The second strongest line, at 640 cm⁻¹, is 89% as strong as the strongest, so a small error could make them change places.", "The Born charges, as means over directions and each element's atoms, are 4.76 for Ce, 5.45 for Nb and −2.55 for O. A line's dipole needn't follow from the mean Born charges, since their principal values run from −4.34 to −1.21 for O.", "The remaining notes are on the crystal's structure and ground state.", "The magnetic order is undecided, since the lowest states are too close to rank with confidence.", "The gap depends on the order: in r²SCAN+U and on the same k-points, another state, with opposed spins and no net moment, has a gap that is 0.08 eV wider."]}, "run_times": {"this_property": ["r²SCAN+U finite-difference Γ-point phonons with their ground state, 2 runs (12 atoms, spin-polarised): 21 min (144 k-points) and 86 min (540 k-points) on 16 vCPUs (Intel Xeon).", "r²SCAN+U single point with Berry-phase polarisation, 19 runs (12 atoms, 7×7×7 k-mesh, spin-polarised): 76 s to 8.4 min each on 16 vCPUs (Intel Xeon), summing to 94 min.", "HSE06 single point (12 atoms, 48 k-points, spin-polarised): 3.1 min on 16 vCPUs (Intel Xeon).", "HSE06 DFPT permittivity and Born charges with their ground state (12 atoms, 48 k-points, spin-polarised): 14 min on 32 vCPUs (Intel Xeon).", "Together these used 62 vCPU-hours."]}}